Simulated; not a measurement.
{"formula": "Ba2IrAgZn6", "space_group": "Fm-3m", "property": "optical response and colour of a metal", "method": {"name": "r²SCAN", "program": "dft", "known_error": "In our tests on 21 metals, its reflectance near 633 nm missed the measured one by 4 percentage points in the median, but by 19 to 28 in copper, TiN and AuAl₂, and in an earlier test by 38 in VN."}, "notes": ["The spectrum is that of independent particles, without local fields or spin–orbit coupling. The free electrons' damping isn't calculated, but taken as 0.1 eV. The transitions between bands are smeared by 0.1 eV, and their lifetimes, which would smooth peaks and dips, are left out.", "A reflectance is a flat surface's at normal incidence, and the colour is that of its mirror reflection in daylight. They and ε are means over polarisations. The film is free-standing and has that mean ε, and the sunlight is AM1.5G. The sphere is far smaller than the wavelength, and a value for a range is a mean over photon energy. The dip is the lowest clear local minimum from 390 to 750 nm, and its place is only rough.", "The lowest plasmon is taken as the first energy at which ε₁ rises through zero with an ε₂ under 2, or under 5 if that zero is sharp. The strongest peak of energy loss can lie far higher. Over 8 eV ε₁ often grazes zero, so the plasmon can be many eV wide, and another zero could have counted. Its energy hasn't been tested against measurement."], "values": {"unscreened_plasma_energy_of_free_electrons_eV": 2.19, "lowest_plasmon_eV": 10.7, "interband_onset_eV": null, "reflectance_percent": {"450 nm": 54, "550 nm": 42, "633 nm": 44, "650 nm": 45}, "permittivity_at_633_nm": {"ε1": 6.7, "ε2": 15}, "dip_in_reflectance": {"wavelength_nm": 570, "reflectance_percent": 41}, "interband_ε2": {"0.5 eV": 20, "0.75 eV": 32, "1 eV": 14, "1.25 eV": 6.5, "1.5 eV": 8.9, "2 eV": 15, "3 eV": 15, "5 eV": 5.3}, "colour_CIELAB": {"L*": 72, "a*": 3, "b*": -10, "C*": 10}, "sunlight_absorbed_by_an_opaque_piece_percent": 54, "daylight_through_a_10_nm_film_percent": 29, "absorption_of_a_small_sphere_in_water_um2_per_um3": {"400 to 700 nm": 13, "700 to 1350 nm": 6.9}, "mean_interband_ε2_from_800_to_2500_nm": 16}, "structure": {"cell": {"a": 9.833}, "sites": [["Ba", "8c", 0.25, 0.25, 0.25], ["Ir", "4a", 0, 0, 0], ["Ag", "4b", 0.5, 0.5, 0.5], ["Zn", "24e", 0.2458, 0, 0]], "relaxed_in": "r²SCAN", "starting_structure": "a calculated one from the Alexandria database"}, "ground_state": {"method": "r²SCAN", "program": "dft", "energy_above_hull_meV_per_atom": 94, "magnetic_order": "none"}, "notes_on_the_results": {"notes": ["The mean ε₁ first rises through zero at 0.58 eV, but with an ε₂ of 20 that is too damped to count as a plasmon. The lowest zero that is sharp, or has little loss, is the plasmon at 10.70 eV.", "Up to 8 eV, the mean ε₂ of the transitions between bands has local peaks of 33 at 0.8 eV and 20 at 2.7 eV. It is already over 1 at 0.3 eV, the lowest energy that is looked at, so no onset is given. A clear window, in which it stays under 1 just above the plasmon, is looked for only where the plasmon lies under 5 eV.", "Between 0.5 and 5 eV, a small sphere of it in water absorbs with its most prominent peak at 1.12 eV, where its cross-section for each volume is 13 μm² per μm³ and ε is −1.0 + 8.5i. By 5 eV that cross-section has risen further, to 98. The sphere's plasmon needs ε₁ near −3.5 and a small ε₂."]}, "run_times": {"this_property": ["r²SCAN single point with independent-particle optics (10 atoms, 7×7×7 k-mesh, 147 bands, k·p interpolation between the k-points): 96 s on 4 vCPUs (Intel Xeon)."]}}